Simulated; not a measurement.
{"formula": "CuZn2F8", "space_group": "C2/m", "property": "lattice thermal conductivity", "of": {"temperature_K": 600}, "method": {"name": "the phonons' Boltzmann equation with three-phonon, four-phonon and isotope scattering but none by electrons or spins, and wave-like tunnelling between branches, on forces from r²SCAN", "program": "The DFT code, phono3py 4.13 and FourPhonon 1.3, with our own scripts for the force constants", "known_error": "In our tests near 300 K, some in PBEsol, crystals that were too anharmonic for this method or had imaginary modes came out at 0.3 to 4 times the measured value."}, "notes": ["The crystal is taken as perfectly ordered, and any mixing of its elements on one kind of site, as in a solid solution, would usually lower the conductivity, and greatly if their masses differ widely.", "An element's sites are numbered in the order in which the structure lists them.", "The supercells' electrons are smeared by 0.2 eV, which weakens any anomaly that comes from the Fermi surface.", "Wavevectors q are in the reciprocal axes of the conventional cell.", "The remaining notes are on the crystal's structure and ground state.", "Without a U, r²SCAN can turn an insulating oxide or halide with moments into a metal.", "r²SCAN can give a metal moments that are too large, or that the real one lacks, and can choose the wrong order."], "caution": "Some of these results are doubtful; see the notes after them.", "values": {"conductivity_W_per_m_K": null}, "structure": {"cell": {"a": 8.801, "b": 6.475, "c": 4.318, "beta": 90.92}, "sites": [["Cu", "2a", 0, 0, 0], ["Zn", "4i", 0.3754, 0, 0.7455], ["F", "4i", 0.1607, 0, 0.7293], ["F", "4i", 0.4034, 0, 0.26], ["F", "8j", 0.1077, 0.203, 0.2173]], "relaxed_in": "r²SCAN", "starting_structure": "a calculated one from the Alexandria database"}, "ground_state": {"method": "r²SCAN", "program": "dft", "energy_above_hull_meV_per_atom": 71, "magnetic_order": "ferromagnetic", "kind_of_order_is_decided_in_this_method": false}, "notes_on_the_results": {"notes": ["The conductivity isn't settled, since at 600 K the calculated widths of its phonons are on average 15.4% of their frequencies, counting none as over 100%, and we trust this perturbation theory only up to 8%. Without four-phonon scattering, whose calculated rates are unsure once they are so high, the mean width would be 10.0%. The fitted force constants give no imaginary phonon.", "The solution itself came to 1.49 W/(m K), as a mean over directions. That and the figures below may be far off, and count as no values. In our tests, crystals that were too anharmonic mostly came out at 0.4 to 0.9 times their measured conductivities, but CuI at 4 times. The force constants were fitted to the forces in 128 randomly displaced supercells, without the long-range forces of Born charges, which need a gap.", "By direction, the solution came to 1.52 W/(m K) along a, 1.95 along b and 1.00 along c.", "The forces are those of the ferromagnetic state that was calculated, at 0 K. Heat that the spins carry is left out, and so is their scattering of phonons. That scattering would lower the lattice's part, above all where the spins are disordered. In r²SCAN the crystal has no gap, or one of under 0.1 eV. Heat that electrons carry, which is most of a good metal's, is left out, and so is their scattering of phonons. In our test, InAs, InSb and black phosphorus, whose calculated gaps are under 0.1 eV, came within 13% of their measured conductivities. Cu, TiC and θ-TaN came within 15% of the lattice's part in published calculations that have that scattering, but W was 4 times as high. Al was about 2 to 3.5 times as high as published even without it. TiN, HfN, TaC and NbC, which were checked for their high values, were 4 to 9 times as high as published lattice parts.", "The heat capacity is 3.55 MJ/(m³ K). In displacements as large as classical thermal motion's, the cubic forces are 30% of the harmonic ones. The strongest bonds set that figure, which says little of a loosely held atom. Over all the modes, most of which carry little heat, the phonons' widths are on average 15.4% of their frequencies, and would be 10.0% without four-phonon scattering. Four-phonon collisions make 36% of the scattering of those that carry the heat.", "Half of the heat is carried by phonons below 56 cm⁻¹, and nine tenths below 308, in a spectrum that reaches 552. Half is carried by free paths of over 3.8 nm, in modes that hold 0.82% of the heat capacity. Half is carried by phonons that are faster than 2.3 km/s, and half by those that live longer than 1.2 ps. These medians follow whichever modes still carry the heat, so more scattering can raise them.", "By frequency, in steps of 50 cm⁻¹ from zero, the shares of the heat are 41, 28, 8, 6, 3, 4, 2, 2 and 2%, with 4% above 450. By branch, counted from the lowest at each wavevector, the first 6 carry 21, 31, 15, 5, 2 and 1%, and the other 27 together 25%.", "These are the 8 modes with the largest shares of the heat on this mesh of 770 wavevectors, each with its number of equivalent wavevectors, its frequency, speed and lifetime, and their joint share: branch 2 at q = (0, 0, 1/11), ×2, 17 cm⁻¹, 2.4 km/s, 32 ps, 3.2%; branch 2 at q = (0, 1/7, 0), ×2, 19 cm⁻¹, 2.7 km/s, 22 ps, 3.1%; branch 3 at q = (1/5, 0, 0), ×2, 40 cm⁻¹, 5.1 km/s, 5.7 ps, 3.0%; branch 2 at q = (1/5, 0, 0), ×2, 19 cm⁻¹, 2.4 km/s, 24 ps, 2.9%; branch 2 at q = (1/5, 1/7, 0), ×4, 38 cm⁻¹, 3.6 km/s, 5.9 ps, 2.6%; branch 1 at q = (0, 1/7, 0), ×2, 16 cm⁻¹, 2.1 km/s, 23 ps, 2.0%; branch 1 at q = (1/5, 1/7, 0), ×4, 21 cm⁻¹, 2.2 km/s, 12 ps, 2.0%; branch 3 at q = (1/5, 1/7, 0), ×4, 54 cm⁻¹, 5.2 km/s, 1.8 ps, 1.6%. The modes nearest Γ also stand for the longer waves that the mesh misses, so their shares, and those of the lowest frequencies, depend on the mesh. The four-phonon rates are sampled at random, so the lifetime and share of a mode that is scattered mostly that way can be far off.", "It would be 39% higher without four-phonon scattering, the same with one isotope of each element, and the same by relaxation times, which treat every collision as resisting the flow. Tunnelling between modes gives 43% of it, or 0.64 W/(m K), which is left out of the shares of the heat above. Our own correction for the longest sound waves, which phono3py's mesh samples poorly, gives 8% of the conductivity. In grains of 100 nm, whose walls scatter every phonon, it is 1.39 W/(m K), or 93% as much. That includes 0.64 W/(m K) of tunnelling, which was calculated again with the walls' scattering added to the modes' widths. Of the heat in those grains, tunnelling aside, half is carried below 65 cm⁻¹ and nine tenths below 333, and the lowest three branches carry 63%. With tunnelling, the conductivity within such a grain is 1.40 W/(m K) along a, 1.84 along b and 0.92 along c. Tunnelling isn't calculated again for the mean values without four-phonon scattering and with one isotope of each element, but is held at 0.64 W/(m K).", "By the fitted force constants, the lowest optical mode at Γ is 82 cm⁻¹, moving the atoms mostly along c, with 59% of its kinetic energy on Zn, 26% on F (18% on F3) and 15% on Cu; and the lowest mode of the waves that double the cell, at the zone-boundary point q = (1, 0, 0), is 39 cm⁻¹, moving the atoms mostly along c, with 45% of its kinetic energy on Zn, 37% on F (22% on F3) and 19% on Cu. Under 40 cm⁻¹ the fit can be off by tens of cm⁻¹, and can hide a weak instability. A mode can be low because its atoms are heavy, so these shares needn't show which atom is held most loosely.", "At 600 K its phonons are strongly damped. Heat then also shifts their frequencies, which is left out, and can change the value by a third or more.", "A separate calculation of its harmonic spectrum, by frozen waves, found no imaginary mode at its own wavevectors.", "The remaining notes are on the crystal's structure and ground state.", "The magnetic order is undecided, since the lowest states are too close to rank with confidence.", "The ground state's Fermi level lies about 0.4 eV below a gap of about 0.7 eV, with 1 hole between them for every 11 atoms."]}, "run_times": {"this_property": ["Drawing of randomly displaced supercells: 2 s on 4 vCPUs (AMD EPYC).", "r²SCAN single point, 132 runs (spin-polarised): from 22 s (33 atoms, 48 k-points) to 5.4 min (55 atoms, 96 k-points) on 16 vCPUs (Intel Xeon), summing to 2.6 h.", "phono3py and FourPhonon, phonon Boltzmann transport with three-phonon scattering and randomly sampled four-phonon processes, after a fit of force constants to given forces (11 atoms, 770 three-phonon q-points): 4.1 min on 16 vCPUs (AMD EPYC).", "Together these used 42 vCPU-hours."]}}